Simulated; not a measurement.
{"formula": "SrLaNi2Sb2", "space_group": "P-3m1", "property": "electric field gradients and quadrupole couplings", "method": {"name": "r²SCAN", "program": "our DFT code", "known_error": "In our tests on 74 crystals, 83 quadrupole couplings of various elements lay typically 10% from the measured ones, and within 25% four times in five, though small ones can be far off."}, "notes": ["The gradients are for atoms at rest. Vzz is the tensor's principal value of largest size. A coupling is the size of eQVzz/h, for the isotope's tabulated quadrupole moment Q (Stone, IAEA, INDC(NDS)-0833, 2021).", "Spin–orbit coupling is left out, which can move the gradients at and beside Sb. In our tests it moved some heavy elements' by next to nothing, and Bi's in Bi₂Se₃ by over half.", "The gradient at Ni is less sure than the known error says. In our repeats of gradients over 0.3 × 10²¹ V/m² that passed our other checks, our DFT code's and VASP's sizes differed by over a quarter at 17 of 48 sites of Ni and 12 of 44 of Ir, against 4% of all others."], "caution": "Some of these results are doubtful; see the notes after them.", "structure": {"cell": {"a": 4.359, "c": 8.977}, "sites": [["Sr", "1a", 0, 0, 0], ["La", "1b", 0, 0, 0.5], ["Ni", "2d", "1/3", "2/3", 0.2713], ["Sb", "2d", "1/3", "2/3", 0.7462]], "relaxed_in": "r²SCAN", "starting_structure": "a calculated one from the Alexandria database"}, "values": {"sites": {"Sr": {"Vzz_1e21_V_per_m2": -2.2, "asymmetry": 0.0, "isotope": "87Sr", "quadrupole_coupling_size_MHz": 16.2, "highest_NQR_line_MHz": 2.7}, "La": {"Vzz_1e21_V_per_m2": -3.19, "asymmetry": 0.0, "isotope": "139La", "quadrupole_coupling_size_MHz": 15.9, "highest_NQR_line_MHz": 3.4}, "Ni": {"Vzz_1e21_V_per_m2": 1.63, "asymmetry": 0.0, "isotope": "61Ni", "quadrupole_coupling_size_MHz": 6.39, "highest_NQR_line_MHz": 3.19}, "Sb": {"Vzz_1e21_V_per_m2": -5.69, "asymmetry": 0.0, "Vzz_axis": "along c", "isotope": "121Sb", "quadrupole_coupling_size_MHz": 74.7, "highest_NQR_line_MHz": 22.4}}}, "ground_state": {"method": "r²SCAN", "program": "our DFT code", "energy_above_hull_meV_per_atom": 46, "magnetic_order": "none"}, "notes_on_the_results": {"notes": ["By Löwdin's projections, Sb's p orbital along the axis of Vzz holds 1.38 electrons, and the two across it 1.27 each on average. These counts move charge from anions to cations, so they compare only between sites with like neighbours, and to about 0.03 electron. In our tests an imbalance of under 0.2 electron followed the gradient poorly.", "At Sr, La and Ni, a coarser mesh of k-points may change the gradient by up to a quarter, or by 0.04 × 10²¹ V/m² where it is small."]}, "run_times": {"this_property": ["Our DFT code, r²SCAN single point with electric field gradients (6 atoms, 3,087 k-points): 15 s on 16 vCPUs (AMD EPYC).", "Our DFT code, r²SCAN single point with electric field gradients (6 atoms, 1,575 k-points): 35 s on 4 vCPUs (AMD EPYC).", "Our DFT code, r²SCAN single point (6 atoms, 882 k-points): 28 s on 4 vCPUs (AMD EPYC).", "Together these used 8.2 vCPU-minutes."]}}